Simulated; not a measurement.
{"formula": "Ba2Cu2P2Te2O13", "space_group": "C2/c", "property": "vacancy", "of": {"defect": "P vacancy", "charge": 0}, "method": {"name": "r²SCAN supercell, relaxed in a fixed cell", "program": "dft", "known_error": "In 25 pure metals the vacancy's energy was 0.3 eV from the measured one on average and up to 1.1 eV off, and five vacancies other than O's in compounds with a gap were 0.2 to 1.1 eV too low; no alloy or metallic compound was checked, and of magnetic compounds only two oxides, whose O vacancies were 0.3 and 0.9 eV too high."}, "notes": ["It is in a ferrimagnetic supercell of 126 atoms that repeats every 11.8 Å.", "In the compound the chemical potential of P is at most its element's, and wherever it is lower, the vacancy costs less by as much.", "Only the neutral defect was calculated, though in a crystal with a gap a charged one may cost less.", "The values leave out spin–orbit coupling.", "The remaining notes are on the crystal's structure and ground state.", "r²SCAN can choose the wrong magnetic order, or give one to a crystal that really has none."], "caution": "Some of these results are doubtful; see the notes after them.", "values": {"formation_energy_with_its_atom_put_in_its_element_eV": 11.02, "the_same_with_no_atom_moved_eV": 15.72, "element_as": "black P (space group Cmce; measured enthalpies usually start from red P or else from white P, which lies higher)", "change_of_net_moment_muB": 1.0}, "structure": {"cell": {"a": 17.657, "b": 7.375, "c": 9.192, "beta": 99.95}, "sites": [["Ba", "8f", 0.1439, 0.1304, 0.6069], ["Cu", "4c", 0.25, 0.25, 0], ["Cu", "4e", 0, 0.1923, 0.25], ["P", "8f", 0.1637, 0.3325, 0.2676], ["Te", "8f", 0.0587, 0.3459, 0.9293], ["O", "4e", 0, 0.7821, 0.25], ["O", "8f", 0.0001, 0.2074, 0.46], ["O", "8f", 0.1109, 0.1679, 0.2879], ["O", "8f", 0.1155, 0.4705, 0.1627], ["O", "8f", 0.1413, 0.1878, 0.9297], ["O", "8f", 0.1962, 0.4131, 0.4177], ["O", "8f", 0.2316, 0.2573, 0.1993]], "relaxed_in": "r²SCAN", "starting_structure": "a measured one from the Crystallography Open Database"}, "ground_state": {"method": "r²SCAN", "program": "dft", "energy_above_hull_meV_per_atom": 0, "magnetic_order": "ferrimagnetic"}, "notes_on_the_results": {"notes": ["Those differ slightly, which adds to the error of any difference between the runs, and can by itself fail a check.", "Relaxing moves the nearest atoms: 4 O by between 0.07 Å inwards and 1.17 Å outwards. That counts only the distance from the site, and the whole move is up to 2.61 Å. The distances that shorten by 0.4 Å or more, to under 3.6 Å, are 1 O–O from 2.56 to 1.24 Å, 1 O–Te from 3.52 to 1.97 Å, 1 O–Te from 3.65 to 1.97 Å, 1 Ba–O from 4.74 to 2.97 Å, 2 Cu–Te from 3.44 to 2.89 Å, 1 Cu–O from 2.72 to 2.18 Å and 11 more, which may include new bonds. One further Te atom moves by 1.8 Å.", "The crystal's gap in r²SCAN is 1.68 eV, and the vacancy leaves 1.0 electrons in it, about 0.4 eV above the valence band, and 4.0 empty states in it, about 1.2 eV above the valence band. Further filled levels lie up to about 0.1 eV above the valence band.", "A learned potential (PET-OMat) gave DFT its first guess. It also pushed the atoms around this vacancy to look for other minima, and the lowest that it reached in that way led DFT to the form that counts. Such a search can miss a still lower one. Ten further starting structures for DFT had a new bond or two between the vacancy's anions, or one anion moved into the empty site. Those gave no clearly lower form. Also relaxed: the same site from a starting structure with an anion in the empty site, 0.42 eV higher (its largest move is O's 1.43 Å and its shortest new contact is O–O at 1.30 Å); the same site from its first guess, 0.48 eV higher (its largest move is O's 2.06 Å and its shortest new contact is O–Te at 1.89 Å); the same site from a starting structure with bonded anions, 0.59 eV higher (its largest move is O's 1.86 Å, its shortest new contact is O–O at 1.30 Å and its highest filled level lies about 0.5 eV above the valence band); the same site from a starting structure with bonded anions, 0.60 eV higher; the same site from a starting structure with bonded anions, 0.87 eV higher; the same site from a starting structure with an anion in the empty site, 1.21 eV higher; the same site from a starting structure with bonded anions, 1.45 eV higher; the same site from a starting structure with an anion in the empty site, 1.47 eV higher; the same site from a starting structure with bonded anions, 1.50 eV higher; the same site from a starting structure with bonded anions, 1.64 eV higher; the same site from the undistorted crystal, 2.80 eV higher.", "The remaining notes are on the crystal's structure and ground state.", "Its opposed Cu moments are equal, as in an antiferromagnet, and it counts as ferrimagnetic only because no symmetry relates their sites.", "Without a U, the gap in r²SCAN of a compound with moments on an open d shell can be several times too narrow."]}, "run_times": {"this_property": ["The learned potential PET-OMat, relaxations of a supercell with a vacancy (125 atoms, 1 defect position): 6.9 min on 16 vCPUs (AMD EPYC).", "r²SCAN relaxation in a fixed cell (125 atoms, 4 k-points, spin-polarised, 21 steps): 2.3 h on 16 vCPUs (Intel Xeon).", "r²SCAN relaxation in a fixed cell, 13 runs (4 k-points, spin-polarised): from 4.5 min (125 atoms, 11 steps) to 14 min (125 atoms, 13 steps) on 16 vCPUs (Intel Xeon), summing to 1.9 h.", "r²SCAN single point, 4 runs (spin-polarised): from 45 s (42 atoms, 12 k-points) to 6.2 min (125 atoms, 12 k-points) on 16 vCPUs (Intel Xeon), summing to 12 min.", "Together these used 71 vCPU-hours.", "Its runs, timed or not, include those on the perfect crystal, but not any shared ones behind its element's energy."]}}